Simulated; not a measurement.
{"formula": "CaCuZn4", "space_group": "Pmma", "property": "electric field gradients and quadrupole couplings", "method": {"name": "r²SCAN", "program": "dft", "known_error": "In our tests on 74 crystals, 83 quadrupole couplings of various elements lay typically 10% from the measured ones, and within 25% four times in five, though small ones can be far off."}, "notes": ["The gradients are for atoms at rest. Vzz is the tensor's principal value of largest size. A coupling is the size of eQVzz/h, for the isotope's tabulated quadrupole moment Q (Stone, IAEA, INDC(NDS)-0833, 2021). A site's number counts its element's sites in the structure's order."], "caution": "Some of these results are doubtful; see the notes after them.", "structure": {"cell": {"a": 7.542, "b": 3.95, "c": 6.84}, "sites": [["Ca", "2e", 0.25, 0, 0.3848], ["Cu", "2e", 0.25, 0, 0.7952], ["Zn", "2a", 0, 0, 0], ["Zn", "2f", 0.25, 0.5, 0.0427], ["Zn", "4j", 0.061, 0.5, 0.6981]], "relaxed_in": "r²SCAN", "starting_structure": "a calculated one from the Alexandria database"}, "values": {"sites": {"Ca": {"Vzz_1e21_V_per_m2": 1.33, "asymmetry": 0.59, "isotope": "43Ca", "quadrupole_coupling_size_MHz": 1.31, "highest_NQR_line_MHz": 0.271}, "Cu": {"Vzz_1e21_V_per_m2": -1.83, "asymmetry": 1.0, "isotope": "63Cu", "quadrupole_coupling_size_MHz": 9.71, "highest_NQR_line_MHz": 5.61}, "Zn1": {"Vzz_1e21_V_per_m2": -6.17, "asymmetry": 0.12, "isotope": "67Zn", "quadrupole_coupling_size_MHz": 18.2, "highest_NQR_line_MHz": 5.44}, "Zn2": {"Vzz_1e21_V_per_m2": 2.4, "asymmetry": 0.48, "isotope": "67Zn", "quadrupole_coupling_size_MHz": 7.07, "highest_NQR_line_MHz": 2.03}, "Zn3": {"Vzz_1e21_V_per_m2": 2.59, "asymmetry": 0.01, "isotope": "67Zn", "quadrupole_coupling_size_MHz": 7.63, "highest_NQR_line_MHz": 2.29}}}, "ground_state": {"method": "r²SCAN", "program": "dft", "energy_above_hull_meV_per_atom": 71, "magnetic_order": "none"}, "notes_on_the_results": {"notes": ["At Cu, a coarser mesh of k-points changes the gradient by 11%.", "By Löwdin's projections, Cu's d orbitals hold 9.81 electrons, and dxy + dx²−y² − (dxz + dyz)/2 − dz² is 0.00, with z along the axis of Vzz. These counts move charge from anions to cations, so they compare only between sites with like neighbours, and to about 0.03 electron. A positive imbalance makes Vzz more positive, but uneven p orbitals, which aren't counted, often outweigh it.", "At Ca, Zn1, Zn2 and Zn3, a coarser mesh of k-points may change the gradient by up to a quarter, or by 0.04 × 10²¹ V/m² where it is small.", "Where the asymmetry is near 1, Vzz's sign and axis say little."]}, "run_times": {"this_property": ["r²SCAN single point with electric field gradients, 2 runs (12 atoms): 12 s (450 k-points) and 19 s (924 k-points) on 16 vCPUs (AMD EPYC).", "r²SCAN single point (12 atoms, 450 k-points): 18 s on 16 vCPUs (AMD EPYC).", "Together these used 13 vCPU-minutes."]}}